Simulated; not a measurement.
{"formula": "Ba2WF8", "space_group": "C2/m", "property": "band gap and magnetic moments under pressure", "method": {"name": "r²SCAN+U (U = 3 eV on W), from cells of slightly less and more volume with the shape and atoms relaxed, at 0 K", "program": "dft", "known_error": "In our tests of r²SCAN on nine mostly stiff crystals without moments, the gap's dE/d ln V was on average 1.0 eV from the measured one and its dE/dP 7 meV per GPa, though a soft crystal's error per GPa can be many times that, and those tests say nothing of a magnet's slopes."}, "notes": ["The slopes leave out spin–orbit coupling, which can change them.", "The remaining notes are on the crystal's structure and ground state.", "The gap in r²SCAN+U may be too narrow, but a U on Mo or W can also open a gap in a crystal that is really a metal.", "The magnetic orders were compared without spin–orbit coupling, which is strong on W, and can change which is lowest.", "r²SCAN+U can choose the wrong magnetic order, or give one to a crystal that really has none."], "caution": "Some of these results are doubtful; see the notes after them.", "structure": {"cell": {"a": 10.778, "b": 7.962, "c": 4.973, "beta": 108.92}, "sites": [["Ba", "4i", 0.3374, 0, 0.6421], ["W", "2a", 0, 0, 0], ["F", "4i", 0.1113, 0, 0.7627], ["F", "4i", 0.4109, 0, 0.1929], ["F", "8j", 0.1244, 0.1663, 0.2519]], "relaxed_in": "r²SCAN+U (U = 3 eV on W)", "starting_structure": "a calculated one from the Alexandria database"}, "values": {"gap_slope_with_pressure_meV_per_GPa": -6.3, "gap_slope_with_log_volume_eV": 0.31, "least_direct_gap_slope_with_log_volume_eV": -0.19, "log_moment_slope_with_log_volume": 0.02, "hydrostatic_bulk_modulus_GPa": 49.0}, "ground_state": {"method": "r²SCAN+U", "program": "dft", "energy_above_hull_meV_per_atom": 28, "band_gap_eV": 2.24, "band_gap_with_spin_orbit_eV": 2.24, "magnetic_order": "ferromagnetic", "kind_of_order_is_decided_in_this_method": false}, "notes_on_the_results": {"notes": ["With 2% less and more volume (steps of 0.02 in ln V), and the shape and atoms relaxed, in the same magnetic order, the pressure changes by +1.04 and −0.92 GPa, which is a bulk modulus of 49.0 GPa. Each 1% of volume changes a by 0.29%, b by 0.47% and c by 0.30%, and the angles too.", "The r²SCAN+U gap changes by −6 meV when squeezed and by +6 meV when stretched, so dE/d ln V is 0.31 eV and dE/dP is −6.3 meV per GPa.", "The least direct gap changes by +4 meV when squeezed and by −3 meV when stretched, so its dE/d ln V is −0.19 eV and its dE/dP is 3.8 meV per GPa.", "The integral of the spin density's size, which is 0.19 μB per atom, changes by −0.04% when squeezed and by +0.04% when stretched, so d ln m/d ln V is 0.02. The net moment doesn't change.", "Its elastic constants didn't settle whether the structure is mechanically stable, and these results are for it with its symmetry kept.", "A slope of under 1 eV in the volume is within the method's error, so even its sign is unsure.", "The remaining notes are on the crystal's structure and ground state.", "The magnetic order is undecided, since the lowest states are too close to rank with confidence.", "The gap depends on the order: in r²SCAN+U and on the same k-points, another state, with opposed spins and no net moment, has a gap that is 0.11 eV wider."]}, "run_times": {"this_property": ["r²SCAN+U relaxation in a fixed cell, 7 runs (11 atoms, 192 k-points, spin-polarised): from 8 s (1 step) to 34 s (5 steps) on 16 vCPUs (AMD EPYC), summing to 3.0 min.", "r²SCAN+U single point with band energies, 3 runs (11 atoms, 192 k-points, bands at 51 k-points, spin-polarised): 16 to 20 s each on 16 vCPUs (AMD EPYC), summing to 53 s.", "Together these used 63 vCPU-minutes."]}}